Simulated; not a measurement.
{"formula": "RhSbSe", "space_group": "Pca2_1", "property": "refractive index and optical absorption", "method": {"name": "r²SCAN by independent particles, moved to HSE06's gap, without excitons, local fields, phonons or spin–orbit coupling", "program": "dft", "known_error": "In our tests on 54 crystals with direct gaps over 1.2 eV, it missed the refractive index measured below the gap by 3% on average, while Abbe numbers were about a quarter too high, and absorption near the edge was often only half the measured."}, "notes": ["If p, d or f levels of Sb form a band edge, spin–orbit coupling mixes them, which can brighten a weak or forbidden transition, though not one that parity forbids, and can shrink the spread between polarisations.", "The onsets share the error of HSE06's gap. In our tests on 13 compounds of Ru, Rh or Os without moments, to which it gave under 2.3 eV, HSE06's gap was always wider than the measured one, by 0.35 eV on average.", "Coordinates of k are in the reciprocal axes of the conventional cell."], "caution": "Some of these results are doubtful; see the notes after them.", "structure": {"cell": {"a": 6.228, "b": 6.228, "c": 6.218}, "sites": [["Rh", "4a", 0.0011, 0.2449, 0], ["Sb", "4a", 0.1207, 0.6283, 0.1209], ["Se", "4a", 0.1228, 0.1275, 0.3783]], "relaxed_in": "r²SCAN", "starting_structure": "a calculated one from the Alexandria database"}, "values": {"refractive_index_at_long_wavelengths": 4.16, "electronic_permittivity": 17.3, "refractive_index_at_589_nm": 5.42, "refractive_index_at_589_nm_by_polarisation": {"along a": 5.28, "along b": 5.71, "along c": 5.27}, "birefringence_at_long_wavelengths": 0.012, "birefringence_at_589_nm": 0.446, "abbe_number": null, "onset_of_direct_absorption_at_1_per_μm_eV": 1.58, "onset_above_band_gap_eV": 0.41, "onset_of_direct_absorption_at_10_per_μm_eV": 1.74, "direct_absorption_at_589_nm_per_μm": 24, "efficiency_of_an_ideal_solar_cell_0.5_μm_thick_by_direct_absorption_percent": 21.7}, "ground_state": {"method": "r²SCAN", "program": "dft", "energy_above_hull_meV_per_atom": 0, "magnetic_order": "none"}, "notes_on_the_results": {"notes": ["Every transition is moved up by 0.35 eV, which makes the least direct gap 1.46 eV, as in HSE06. The band gap in HSE06 is 1.17 eV, and without phonons nothing is absorbed between the two.", "The transition across r²SCAN's least direct gap, at a point near k = (0, 0.22, 0), is weak: its Kane energy 2|p|²/m is 0.08 eV, as a mean over polarisations (0.25 along a, 0.00 along b and 0.00 along c). The first transition at that point whose mean Kane energy is 1 eV or more lies 1.87 eV higher.", "Some polarisation reaches 1 per μm at 1.55 eV, and at 1.63 eV all of them do, a spread of 0.08 eV. By axis, it is first reached at 1.59 eV along a, 1.63 eV along b and 1.55 eV along c.", "Up to 8 eV, the mean ε₂, smoothed by 0.1 eV, has a peak of 29 at 2.7 eV.", "Light of 589 nm lies above the direct gap, so the index there is the real part of a complex one, which we haven't tested and which can change fast with the wavelength. The mean index rises by 0.1546 from 656 to 486 nm, for an Abbe number of 28.6, which doesn't count, since the crystal absorbs at or near those wavelengths.", "Sunlight (AM1.5G) offers 41.5 mA/cm² above the band gap of 1.17 eV, of which a film 500 nm thick on a mirror, with no reflection at its front, absorbs 27.3 by direct transitions. With only the radiative loss of a perfect absorber with that gap, a film's efficiency would be 21.7%.", "The remaining notes are on the crystal's structure and ground state.", "Without spin–orbit coupling, a narrow gap in r²SCAN of a compound of Sb, Te, Hg or Tl can be too wide as well as too narrow."]}, "run_times": {"this_property": ["HSE06 single point with band energies (12 atoms, 54 k-points, bands at 7 k-points): 48 s on 16 vCPUs (AMD EPYC).", "HSE06 single point (12 atoms, 54 k-points): 26 s on 16 vCPUs (AMD EPYC).", "r²SCAN single point with independent-particle optics (12 atoms, 128 k-points, 163 bands, k·p interpolation between the k-points): 1.9 min on 4 vCPUs (AMD EPYC).", "r²SCAN single point with independent-particle optics (12 atoms, 128 k-points, 1 k-point for the optics, 38 empty bands): 49 s on 4 vCPUs (AMD EPYC).", "Together these used 31 vCPU-minutes."]}}